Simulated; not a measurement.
{"formula": "Cs2PbYbCl6", "space_group": "Fm-3m", "property": "electric field gradients and quadrupole couplings", "method": {"name": "r²SCAN+rVV10", "program": "dft", "known_error": "In our tests on 74 crystals, 83 quadrupole couplings of various elements lay typically 10% from the measured ones, and within 25% four times in five, though small ones can be far off."}, "notes": ["The gradients are for atoms at rest. Vzz is the tensor's principal value of largest size. A coupling is the size of eQVzz/h, for the isotope's tabulated quadrupole moment Q (Stone, IAEA, INDC(NDS)-0833, 2021).", "Spin–orbit coupling is left out, which can move the gradients at and beside Pb and Yb. In our tests it moved some heavy elements' by next to nothing, and Bi's in Bi₂Se₃ by over half.", "The remaining notes are on the crystal's structure and ground state.", "r²SCAN binds trivalent Yb too weakly, by about 0.6 eV for each Yb atom beyond its usual error, and divalent YbCl₂ by 0.4, in our tests against measurement.", "r²SCAN puts ytterbium's filled 4f states too high, so the real gap may be much wider than r²SCAN's.", "With spin–orbit coupling a gap in r²SCAN+rVV10 is usually too narrow, so it needn't be nearer the real one than the gap without."], "values": {"sites": {"Cs": {"Vzz_1e21_V_per_m2": 0.0}, "Pb": {"Vzz_1e21_V_per_m2": 0.0}, "Yb": {"Vzz_1e21_V_per_m2": 0.0}, "Cl": {"Vzz_1e21_V_per_m2": 5.06, "asymmetry": 0.0, "Vzz_axis": "along ⟨100⟩ (along its bonds to Pb and Yb)", "isotope": "35Cl", "quadrupole_coupling_size_MHz": 10.0, "highest_NQR_line_MHz": 5.0}}}, "structure": {"cell": {"a": 11.003}, "sites": [["Cs", "8c", 0.25, 0.25, 0.25], ["Pb", "4a", 0, 0, 0], ["Yb", "4b", 0.5, 0.5, 0.5], ["Cl", "24e", 0.2576, 0, 0]], "relaxed_in": "r²SCAN+rVV10", "starting_structure": "a calculated one from the Open Quantum Materials Database"}, "ground_state": {"method": "r²SCAN+rVV10", "program": "dft", "energy_above_hull_meV_per_atom": 26, "magnetic_order": "none"}, "notes_on_the_results": {"notes": ["Among the atoms of Cl, Vzz lies along 3 different directions.", "By Löwdin's projections, Cl's p orbital along the axis of Vzz holds 1.75 electrons, and the two across it 1.86 each on average. These counts move charge from anions to cations, so they compare only between sites with like neighbours, and to about 0.03 electron. In our tests an imbalance of under 0.2 electron followed the gradient poorly.", "The remaining notes are on the crystal's structure and ground state.", "Spin–orbit coupling takes the ground state's density of states at the Fermi level from 0.00 to 1.86 per eV per atom."]}, "run_times": {"this_property": ["r²SCAN+rVV10 single point with electric field gradients (10 atoms, 5×5×5 k-mesh): 31 s on 4 vCPUs (Intel Xeon).", "r²SCAN+rVV10 single point (10 atoms, 5×5×5 k-mesh): 35 s on 4 vCPUs (Intel Xeon).", "Together these used 4.4 vCPU-minutes."]}}